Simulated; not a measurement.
{"property": "capture of carriers at a defect's level", "host": "α-Al₂O₃", "formula": "Al2O3", "space_group": "R-3c", "defect": "Ca on a site of Al next to Zr on a site of Al", "symbol": "Ca_Al–Zr_Al", "level": "(-1/-2)", "series": ["Capture at the levels of Ca_Al–Zr_Al in α-Al₂O₃", "Capture at the (-1/-2) level of Ca_Al in α-Al₂O₃, alone and with a neighbouring defect", "Capture at the (-1/-2) level of Zr_Al in α-Al₂O₃, alone and with a neighbouring defect"], "method": "Every value is calculated by DFT, and not measured, in our plane-wave PAW DFT code. Each is under its method's name: the screened hybrid HSE06; DD-r²SCAN, which is r²SCAN with a share of 1/ε∞ = 0.322 of unscreened exact exchange; the middle-range hybrid HISS; or plain r²SCAN, whose gap is too narrow. The cell has 190 sites, on r²SCAN's lattice, with one mean-value k-point and smooth cutoffs centred on 510 eV (HSE06 and HISS) and 540 eV (DD-r²SCAN and r²SCAN). Each charge's start came from a search of many sites, shapes and spins in r²SCAN and HSE06, on an earlier build. HSE06 relaxed those starts. To find two states that a downhill path joins, one charge's structure is then given the other charge and relaxed. Each method relaxed both states at those spins, and followed each along the line through the minima, with closed shells kept unpolarised. Lower electronic states were searched for at both minima's structures, and not at the other points. The points take a looser SCF tolerance than the default, which moved a test's energy by under 0.2 meV. Where the carrier leaves its orbital on the defect, the difference of the two curves is extended as a straight line. Levels have Kumagai and Oba's correction (Phys. Rev. B 89, 195205), and count from that method's own band edges. The ions beyond the cell are added, as a second vibration that a point charge displaces, to the relaxation energies, Huang–Rhys factors, light, barriers and cross-sections. Cross-sections follow Alkauskas, Yan and Van de Walle (Phys. Rev. B 90, 075202), on each method's anharmonic curves. All take HSE06's electron–phonon coupling with the bands within 26 meV of the edge, uncorrected for the cell's charge, and a point charge's Sommerfeld factor at HSE06's harmonic mean mass. That analysis is by our own code. There is no spin–orbit coupling, dispersion term, vibrational entropy or narrowing of the gap by vibrations.", "lab_check": {"result": "This kind missed most of the marks that were set before it was compared with measurements. Only its levels passed. The figures are HSE06's, mostly for Si, Ge and GaN, and no gate oxide or silicon nitride was checked.", "levels": "Passed in HSE06 and DD-r²SCAN, and missed in the other two. 55 of 57 were found, and missed by 0.13 eV on average (10% of the gap), and by up to 0.67. DD-r²SCAN's missed by 0.13, HISS's by 0.18 and r²SCAN's by 0.28. Differences within a host missed by 0.14 eV, which is 90% of their mean size, though those over 0.2 eV had the right sign in 93% of pairs. The only three in oxides (Ga₂O₃ and ZnO) were all about 0.4 eV too shallow (34 to 71% of their depth). HSE06's gaps of GaN and AlN are 8% too narrow, and the other hybrids' 5 to 16% too wide. Oxides' gaps may be further off.", "relaxation_energies": "Missed. 20 were too large by 0.17 eV on average (53% of the measured mean), as an offset and not a factor, and the other hybrids' were larger still. In GaN about 0.07 eV of that comes from how the measured ones are defined. Changes within a host were good to 28%, and those over 0.1 eV had the right sign in 96% of pairs. Ten phonon energies were 37% too low, largely as they leave out the ions beyond the cell.", "light": "Missed. All 16 energies were too low, by 0.45 eV on average (17%; DD-r²SCAN's missed by 12% and HISS's by 11%) and by up to 1.3 in ZnO, though changes over 0.2 eV within a host all had the right sign. Ten widths in GaN were within 11% on average, but their order was unreliable.", "cross_sections": "Missed badly. 30 of 44 got a value. The 16 that release under three times their relaxation energy were off by a median factor of 10, and by up to 10⁵. The other 14 were off by a median factor of about 6,000, and by up to 10¹⁰ or more, nearly all too low, as were all 7 at attractive centres.", "barriers": "Missed. The cross-sections' own had a value for only 11, which missed by 0.02 eV on average, or as much as their size. Of the 16 classical barriers on the curves, 8 were under 0.1 eV, and the rest were 0.12 to 2.3 eV. So a high barrier or a small cross-section here doesn't show that the real capture is slow."}, "known_error": "A random sample, of 69 levels of 25 defects, was repeated in HSE06 in a cell about twice as large, at one k-point. In gaps over 2 eV the levels moved by 0.3% of the gap on average, the relaxation energies by 1.5% of their mean and the barriers by 5% of theirs. In narrower gaps those were 1.3%, 7% and 27%, the last mostly in a few cases. Cross-sections typically moved under twofold, but at worst by over 10⁵ (in Ge). By the later, fuller set of those repeats, about one in nine distances between the minima, and one in seven Huang–Rhys factors, moved by 10% or more. Searching 26 crossings in all coordinates changed their barriers by about 20% of their mean, and lowered 5 by over 0.1 eV. In a small cell, VASP's HSE06 repeated 172 sums of the two relaxation energies to 0.3% of their mean in the wider gaps, and to 0.5% in the narrower. In one more it ended in another electronic state, and was 55% higher. A barrier that rests on an extended curve is rough. Searching 61 defects again, with three times the random moves, found a lower state at 7 of their 183 stable charges (4%).", "definitions": "Q is the mass-weighted distance along the straight line from the higher charge's minimum (x = 0) to the lower's (x = 1). A charge's relaxation energy is its energy at the other's structure above its own minimum. Its phonon energy is from the cell's curvature along Q about that minimum, and its Huang–Rhys factor counts the phonons in its relaxation. A barrier on the curves is the least classical energy at which the two states meet, with the carrier at its band's edge. Tunnelling or a crossing off the line can make a real activation energy far lower, and a repulsive centre's field adds to it. Marcus's is (released − λ)²/4λ, for the mean relaxation energy λ, where the two are within twofold. A capture is inverted if it releases more than the final charge's relaxation energy. Light's energies are vertical ones, between the level and that band's edge. They're given where they lie in the gap and both charges keep the carrier on the defect, and don't show that it glows. A width is at half height, for a Gaussian. It takes one vibration along the line for all those in the cell, and so is narrower than they would give wherever soft and stiff ones both take part. A cross-section is for direct capture by many phonons alone, into one final structure, and is the coefficient over √(3kT/m), with the density-of-states mass. It leaves out capture through excited or hydrogen-like states, other vibrations, Auger capture and light, so a real one can be far larger. The carrier is taken to be in its band, though many oxides trap holes by themselves. A host's atom between the sites, with an empty site beside it, has sometimes just swung aside by about 1 Å, with its bonds whole. A small v is a vacancy.", "notes_with_values_in_HSE06_unless_they_name_another_method": ["Some of these results are doubtful; see the notes after them."], "band_gap_eV": {"HSE06": 8.11, "DD-r²SCAN": 10.15, "HISS": 9.45, "r²SCAN": 7.15}, "level_above_valence_band_eV": {"HSE06": 7.71, "DD-r²SCAN": 8.79, "HISS": 8.43, "r²SCAN": 6.9}, "distance_between_the_minima_u½Å": {"HSE06": 1.53, "DD-r²SCAN": 1.48, "HISS": 1.46, "r²SCAN": 1.57}, "longest_move_of_an_atom_Å": {"HSE06": 0.14, "DD-r²SCAN": 0.13, "HISS": 0.13, "r²SCAN": 0.14}, "part_of_each_relaxation_energy_from_ions_beyond_the_cell_eV": 0.39, "states": [{"charge": -1, "net_spin_μB": 1, "structure_in_HSE06": "One Zr lies on a 6-fold site of Al, with 6 O at 2.01 to 2.23 Å. One Ca lies on a 6-fold site of Al, with 6 O at 2.07 to 2.31 Å. Those two atoms are 2.87 Å apart.", "relaxation_energy_eV": {"HSE06": 1.13, "DD-r²SCAN": 1.18, "HISS": 1.17, "r²SCAN": 1.13}, "phonon_energy_meV": {"HSE06": 52, "DD-r²SCAN": 55, "HISS": 55, "r²SCAN": 50}, "Huang_Rhys_factor": {"HSE06": 18.0, "DD-r²SCAN": 18.0, "HISS": 18.0, "r²SCAN": 18.0}}, {"charge": -2, "net_spin_μB": 2, "structure_in_HSE06": "One Zr lies on a 6-fold site of Al, with 6 O at 2.10 to 2.25 Å. One Ca lies on a 6-fold site of Al, with 6 O at 2.09 to 2.31 Å. Those two atoms are 2.74 Å apart.", "relaxation_energy_eV": {"HSE06": 1.12, "DD-r²SCAN": 1.17, "HISS": 1.17, "r²SCAN": 1.08}, "phonon_energy_meV": {"HSE06": 51, "DD-r²SCAN": 55, "HISS": 55, "r²SCAN": 49}, "Huang_Rhys_factor": {"HSE06": 18.0, "DD-r²SCAN": 18.0, "HISS": 18.0, "r²SCAN": 18.0}}], "electron_capture": {"reaction": "Ca_Al–Zr_Al(-1) + e⁻ → Ca_Al–Zr_Al(-2)", "centre": "repulsive", "energy_released_eV": {"HSE06": 0.4, "DD-r²SCAN": 1.36, "HISS": 1.01, "r²SCAN": 0.26}, "barrier_rests_on_an_extended_curve_in": "DD-r²SCAN", "barrier_on_the_curves_eV": {"DD-r²SCAN": 0.01, "HISS": 0.01}, "Marcus's_barrier_eV": {"HSE06": 0.12, "DD-r²SCAN": 0.01, "HISS": 0.01, "r²SCAN": 0.16}, "emitted_light_eV": {"DD-r²SCAN": 0.19}, "absorbed_light_that_frees_the_carrier_eV": {"HSE06": 1.53, "DD-r²SCAN": 2.54, "HISS": 2.18, "r²SCAN": 1.38}, "direct_multiphonon_cross_section_at_300_K_cm²": {"HSE06": 4.8e-20, "DD-r²SCAN": 1.7e-18, "HISS": 1.5e-18, "r²SCAN": 7.9e-21}, "its_range_among_the_hybrids_in_decades": 1.5, "in_HSE06": {"coupling_eV_per_u½Å": 0.0086, "coupling_taken_at": "Ca_Al–Zr_Al(-2)", "Sommerfeld_factor_at_300_K": 0.011, "coefficient_at_300_K_cm³_per_s": 9e-13, "cross_section_cm²": {"150 K": 7.3e-21, "450 K": 1.4e-19}, "its_activation_energy_near_300_K_eV": 0.07}}, "hole_capture": {"reaction": "Ca_Al–Zr_Al(-2) + h⁺ → Ca_Al–Zr_Al(-1)", "centre": "attractive", "energy_released_eV": {"HSE06": 7.71, "DD-r²SCAN": 8.79, "HISS": 8.43, "r²SCAN": 6.9}, "barrier_rests_on_an_extended_curve_in": "HSE06, DD-r²SCAN, HISS and r²SCAN", "barrier_on_the_curves_eV": {"HSE06": "over 2.5", "DD-r²SCAN": "over 2.5", "HISS": "over 2.5", "r²SCAN": "over 2.5"}, "Marcus's_barrier_eV": {"HSE06": "over 2.5", "DD-r²SCAN": "over 2.5", "HISS": "over 2.5", "r²SCAN": "over 2.5"}, "emitted_light_eV": {"HSE06": 6.58, "DD-r²SCAN": 7.61, "HISS": 7.26, "r²SCAN": 5.77}, "its_width_at_0_K_eV": {"HSE06": 0.67, "DD-r²SCAN": 0.69, "HISS": 0.69, "r²SCAN": 0.66}, "absorbed_light_that_frees_the_carrier_eV": {"DD-r²SCAN": 9.96}, "doubts_on_the_cross_section": "In HSE06 the capture releases over three times its relaxation energy, where one vibration gives far too little, and other routes usually take over. An attractive centre often captures much faster through its hydrogen-like states.", "direct_multiphonon_cross_section_at_300_K_cm²": {"HSE06": "under 1e-24", "DD-r²SCAN": "under 1e-24", "HISS": "under 1e-24", "r²SCAN": "under 1e-24"}, "in_HSE06": {"coupling_eV_per_u½Å": 0.079, "coupling_taken_at": "Ca_Al–Zr_Al(-1)", "Sommerfeld_factor_at_300_K": 31.0}}, "agreement_between_methods": {"the_level_lies": {"in the gap's upper half": "HSE06, DD-r²SCAN, HISS and r²SCAN"}, "the_lower_barrier_on_the_curves_is": {"the electron's": "HSE06, DD-r²SCAN, HISS and r²SCAN"}, "the_electron's_capture_is": {"not inverted": "HSE06, HISS and r²SCAN", "inverted": "DD-r²SCAN"}, "the_hole's_capture_is": {"inverted": "HSE06, DD-r²SCAN, HISS and r²SCAN"}, "range_of_λ_among_the_hybrids_as_percent_of_its_mean": 5}, "atoms_in_HSE06": {"orbital_that_takes_the_carrier": "By Löwdin's projections at x = 0.5 and one k-point, which can make like atoms differ, it has 78% on Zr1 (mostly d) and 6% on Ca1 (mostly d), and 0% on the half of the atoms that is furthest from the defect.", "bonds_and_near_distances_that_change_most_Å_from_-1_to_-2": ["Zr1–Ca1 2.87 → 2.74", "O1–Zr1 2.006 → 2.102", "O1–Ca1 2.306 → 2.222", "O5–Zr1 2.072 → 2.149", "Al2–O5 1.871 → 1.814", "O3–Ca1 2.065 → 2.118", "O1–Al1 1.762 → 1.718"], "columns": "atom | place at x = 0, in Å from the defect's middle | move to x = 1, in Å | moments at x = 0 and 1, in μB | Bader charges likewise", "nearest_atoms": ["Zr1 | 1.18 -0.69 -0.43 | -0.02 -0.02 0.04 | 0.67 1.25 | 2.18 1.68", "Ca1 | -1.18 0.69 0.43 | 0.06 -0.06 -0.11 | 0.04 0.15 | 1.51 1.45", "O1 | 0.26 0.83 -1.36 | 0.00 0.06 -0.04 | 0.03 0.07 | -1.59 -1.64", "O2 | 0.35 -2.42 -1.19 | 0.00 -0.06 0.00 | 0.04 0.06 | -1.65 -1.69", "O3 | -3.14 0.53 1.07 | 0.04 -0.01 0.00 | 0.00 0.00 | -1.68 -1.69", "O4 | -0.27 2.44 1.06 | -0.03 -0.02 0.01 | 0.00 0.00 | -1.68 -1.68", "O5 | 3.11 -0.56 -1.18 | 0.02 0.04 -0.06 | 0.04 0.07 | -1.66 -1.71", "O6 | -0.15 -0.98 1.19 | -0.03 0.01 0.09 | 0.03 0.05 | -1.61 -1.64", "O7 | 2.03 0.59 1.11 | 0.00 0.01 0.03 | 0.02 0.03 | -1.66 -1.68", "O8 | 2.02 -2.09 1.08 | -0.01 -0.03 0.06 | 0.01 0.03 | -1.67 -1.69", "O9 | -1.96 -0.65 -1.24 | -0.07 0.01 -0.05 | 0.00 0.02 | -1.69 -1.70", "O10 | -1.94 2.05 -1.25 | -0.02 0.02 -0.02 | 0.00 0.00 | -1.69 -1.70", "Al1 | 1.24 2.12 -2.06 | 0.02 0.01 0.00 | 0.01 0.01 | 2.59 2.58", "Al2 | 3.64 0.67 -2.48 | 0.00 0.00 -0.02 | 0.00 0.01 | 2.59 2.58"]}, "curves_in_HSE06": {"columns": "x | Q in u½Å | the cell's energy in eV above its own minimum, of Ca_Al–Zr_Al(-1) | of Ca_Al–Zr_Al(-2). Brackets mark a point that the curve leaves out, as one charge's electrons are changing their state there or before it, and a dash one that wasn't obtained.", "points": ["-1.85 | -2.83 | 2.597 | –", "-1.36 | -2.08 | 1.401 | –", "-0.89 | -1.37 | 0.602 | –", "-0.43 | -0.66 | 0.142 | (1.328)", "0.00 | 0.00 | 0.000 | 0.722", "0.25 | 0.38 | 0.047 | 0.407", "0.50 | 0.77 | 0.186 | 0.181", "0.75 | 1.15 | 0.416 | 0.045", "1.00 | 1.53 | 0.737 | 0.000", "1.44 | 2.20 | 1.515 | 0.141", "1.91 | 2.92 | 2.642 | 0.601", "2.38 | 3.65 | (4.053) | 1.401", "2.88 | 4.41 | – | 2.601"]}, "host_crystal": {"primitive_cell_Å": ["-4.7596 0.0000 0.0000", "2.3798 -4.1219 0.0000", "-2.3798 1.3740 4.3321"], "supercell_matrix": [[-2, -3, -1], [0, 2, -1], [3, 0, -1]], "nearest_image_Å": 12.7, "means_over_directions_in_r²SCAN": {"optical_permittivity": 3.1, "static_permittivity": 10.1, "mean_longitudinal_optical_phonon_meV": 108}, "masses_of_one_band_and_valley_in_HSE06": {"electron": {"density_of_states": 0.38, "harmonic_mean": 0.38}, "hole": {"density_of_states": 2.1, "harmonic_mean": 0.9}}}, "notes_on_the_results": {"notes_with_values_in_HSE06_unless_they_name_another_method": ["This Ca_Al–Zr_Al(-1) lies 0.05 eV above the lowest that was found at that charge. The level between the two charges' lowest states is at 7.76 eV from the valence band's edge.", "In the search for starts this pair at -2 lay above its separated parts at every Fermi level, so there it isn't bound, and would last only while they can't move."]}, "run_times": ["HSE06 relaxation and search for lower electronic states in our DFT code, 3 runs (190 atoms): 37 to 50 s each on one H100.", "HSE06 in our DFT code: both charges' relaxations, the points of both curves, and the searches for lower electronic states (190 atoms): 345 s on one H100.", "HSE06 relaxation of the perfect supercell, and band edges in the primitive cell, in our DFT code (190 atoms): 22 s on one H200.", "HSE06 electron–phonon couplings with the band edges in our DFT code (190 atoms): 146 s on one H100.", "DD-r²SCAN in our DFT code: both charges' relaxations, the points of both curves, and the searches for lower electronic states (190 atoms): 379 s on one H100.", "DD-r²SCAN relaxation of the perfect supercell, and band edges in the primitive cell, in our DFT code (190 atoms): 14 s on one H200.", "HISS in our DFT code: both charges' relaxations, the points of both curves, and the searches for lower electronic states (190 atoms): 487 s on one H100.", "HISS relaxation of the perfect supercell, and band edges in the primitive cell, in our DFT code (190 atoms): 28 s on one H200.", "r²SCAN in our DFT code: both charges' relaxations, the points of both curves, and the searches for lower electronic states (190 atoms): 882 s on 32 vCPUs (Intel Xeon 6975P-C).", "r²SCAN relaxation of the perfect supercell, and band edges in the primitive cell, in our DFT code (190 atoms): 12 s on 32 vCPUs (AMD EPYC)."]}